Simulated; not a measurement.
{"formula": "Li2SeO4·H2O", "space_group": "P2_1", "property": "infrared spectrum", "method": {"name": "r²SCAN, from the harmonic vibrations at Γ and the Born charges", "program": "dft", "known_error": "In our tests of r²SCAN on 200 measured infrared and Raman lines of 41 crystals, half of the frequencies were within 1.6% and nine in ten within 7%, soft ones worst, but no intensity was compared with a measurement."}, "notes": ["By symmetry, the optical modes are 29A + 28B, seen in both Raman and infrared spectra.", "Only a few kinds of bond are examined in naming a mode's motion, so it may also stretch others.", "The lines are at their harmonic, transverse frequencies. Stability away from Γ wasn't calculated. Intensities are areas, averaged over directions and for a mole of the formula as it's written. A relative one has the largest as 100. Brackets give the direction of the field that is absorbed. Only the main shares of the kinetic energy are given.", "Harmonic stretches of bonds to H lie several per cent above the real ones.", "The remaining notes are on the crystal's structure and ground state.", "The gap in r²SCAN is typically 20 to 30% too narrow, by our tests."], "structure": {"cell": {"a": 5.588, "b": 4.98, "c": 8.411, "beta": 107.28}, "sites": [["Li", "2a", 0.0607, 0, 0.3975], ["Li", "2a", 0.1843, 0.5114, 0.003], ["H", "2a", 0.4574, 0.8762, 0.3215], ["H", "2a", 0.5086, 0.115, 0.4509], ["Se", "2a", 0.2175, 0.012, 0.7924], ["O", "2a", 0.0542, 0.1336, 0.6107], ["O", "2a", 0.109, 0.1399, 0.9379], ["O", "2a", 0.1795, 0.6835, 0.7894], ["O", "2a", 0.4085, 0.9549, 0.4133], ["O", "2a", 0.4884, 0.5957, 0.1738]], "relaxed_in": "r²SCAN", "starting_structure": "a measured one from the Crystallography Open Database"}, "values": {"infrared_active_lines": 57, "strongest_line_cm-1": 3643, "its_intensity_km_per_mol": 667, "total_intensity_km_per_mol": 5019, "highest_polar_longitudinal_frequency_cm-1": 3676, "lines": [{"frequency_cm-1": 75, "symmetry": "A (∥ b)", "relative_intensity": 0, "raman_active": true, "kinetic_energy": "O 59%, Se 34%", "motion": "shifts SeO₄ groups"}, {"frequency_cm-1": 82, "symmetry": "B (⊥ b)", "relative_intensity": 0, "raman_active": true, "kinetic_energy": "O 71%, Se 22%"}, {"frequency_cm-1": 84, "symmetry": "A (∥ b)", "relative_intensity": 0, "raman_active": true, "kinetic_energy": "O 70%, Se 21%"}, {"frequency_cm-1": 105, "symmetry": "B (⊥ b)", "relative_intensity": 0, "raman_active": true, "kinetic_energy": "O 64%, Se 27%"}, {"frequency_cm-1": 123, "symmetry": "A (∥ b)", "relative_intensity": 0, "raman_active": true, "kinetic_energy": "O 52%, Se 44%", "motion": "shifts SeO₄ groups"}, {"frequency_cm-1": 128, "symmetry": "A (∥ b)", "relative_intensity": 2, "raman_active": true, "kinetic_energy": "O 90%", "motion": "turns SeO₄ groups"}, {"frequency_cm-1": 136, "symmetry": "B (⊥ b)", "relative_intensity": 2, "raman_active": true, "kinetic_energy": "O 70%"}, {"frequency_cm-1": 146, "symmetry": "A (∥ b)", "relative_intensity": 0, "raman_active": true, "kinetic_energy": "O 89%", "motion": "turns SeO₄ groups"}, {"frequency_cm-1": 151, "symmetry": "B (⊥ b)", "relative_intensity": 0, "raman_active": true, "kinetic_energy": "O 93%", "motion": "turns SeO₄ groups"}, {"frequency_cm-1": 163, "symmetry": "A (∥ b)", "relative_intensity": 4, "raman_active": true, "kinetic_energy": "O 82%", "motion": "shifts H₂O groups"}, {"frequency_cm-1": 173, "symmetry": "B (⊥ b)", "relative_intensity": 3, "raman_active": true, "kinetic_energy": "O 81%", "motion": "shifts H₂O groups"}, {"frequency_cm-1": 183, "symmetry": "A (∥ b)", "relative_intensity": 0, "raman_active": true, "kinetic_energy": "O 73%", "motion": "turns SeO₄ groups"}, {"frequency_cm-1": 198, "symmetry": "B (⊥ b)", "relative_intensity": 0, "raman_active": true, "kinetic_energy": "O 83%"}, {"frequency_cm-1": 209, "symmetry": "A (∥ b)", "relative_intensity": 0, "raman_active": true, "kinetic_energy": "O 71%, Li 18%", "motion": "shifts H₂O groups"}, {"frequency_cm-1": 253, "symmetry": "B (⊥ b)", "relative_intensity": 4, "raman_active": true, "kinetic_energy": "O 94%", "motion": "turns SeO₄ groups"}, {"frequency_cm-1": 303, "symmetry": "A (∥ b)", "relative_intensity": 3, "raman_active": true, "kinetic_energy": "Li 56%, O 43%"}, {"frequency_cm-1": 313, "symmetry": "A (∥ b)", "relative_intensity": 3, "raman_active": true, "kinetic_energy": "O 83%", "motion": "bends SeO₄ groups"}, {"frequency_cm-1": 314, "symmetry": "B (⊥ b)", "relative_intensity": 15, "raman_active": true, "kinetic_energy": "O 72%, Li 27%", "motion": "bends SeO₄ groups"}, {"frequency_cm-1": 336, "symmetry": "B (⊥ b)", "relative_intensity": 6, "raman_active": true, "kinetic_energy": "O 79%, Li 18%", "motion": "bends SeO₄ groups"}, {"frequency_cm-1": 347, "symmetry": "A (∥ b)", "relative_intensity": 0, "raman_active": true, "kinetic_energy": "O 52%, Li 36%", "motion": "bends SeO₄ groups"}, {"frequency_cm-1": 359, "symmetry": "B (⊥ b)", "relative_intensity": 2, "raman_active": true, "kinetic_energy": "Li 63%, O 26%"}, {"frequency_cm-1": 380, "symmetry": "B (⊥ b)", "relative_intensity": 5, "raman_active": true, "kinetic_energy": "O 53%, Li 35%"}, {"frequency_cm-1": 382, "symmetry": "A (∥ b)", "relative_intensity": 29, "raman_active": true, "kinetic_energy": "Li 40%, O 38%"}, {"frequency_cm-1": 385, "symmetry": "A (∥ b)", "relative_intensity": 2, "raman_active": true, "kinetic_energy": "Li 51%, O 28%, Se 18%"}, {"frequency_cm-1": 408, "symmetry": "A (∥ b)", "relative_intensity": 0, "raman_active": true, "kinetic_energy": "H 55%, O 22%, Li 21%", "motion": "turns H₂O groups"}, {"frequency_cm-1": 419, "symmetry": "B (⊥ b)", "relative_intensity": 9, "raman_active": true, "kinetic_energy": "O 48%, Li 32%, Se 18%", "motion": "bends SeO₄ groups"}, {"frequency_cm-1": 421, "symmetry": "A (∥ b)", "relative_intensity": 4, "raman_active": true, "kinetic_energy": "Li 48%, O 28%, H 18%"}, {"frequency_cm-1": 435, "symmetry": "B (⊥ b)", "relative_intensity": 10, "raman_active": true, "kinetic_energy": "Li 76%, O 18%"}, {"frequency_cm-1": 446, "symmetry": "B (⊥ b)", "relative_intensity": 13, "raman_active": true, "kinetic_energy": "Li 66%, O 21%"}, {"frequency_cm-1": 450, "symmetry": "A (∥ b)", "relative_intensity": 4, "raman_active": true, "kinetic_energy": "Li 58%, O 40%"}, {"frequency_cm-1": 470, "symmetry": "B (⊥ b)", "relative_intensity": 32, "raman_active": true, "kinetic_energy": "O 50%, Li 45%"}, {"frequency_cm-1": 475, "symmetry": "A (∥ b)", "relative_intensity": 10, "raman_active": true, "kinetic_energy": "Li 55%, O 31%"}, {"frequency_cm-1": 487, "symmetry": "B (⊥ b)", "relative_intensity": 40, "raman_active": true, "kinetic_energy": "Li 54%, O 38%"}, {"frequency_cm-1": 494, "symmetry": "A (∥ b)", "relative_intensity": 11, "raman_active": true, "kinetic_energy": "Li 53%, O 38%"}, {"frequency_cm-1": 496, "symmetry": "B (⊥ b)", "relative_intensity": 21, "raman_active": true, "kinetic_energy": "Li 72%, O 25%"}, {"frequency_cm-1": 497, "symmetry": "A (∥ b)", "relative_intensity": 31, "raman_active": true, "kinetic_energy": "O 50%, Li 43%"}, {"frequency_cm-1": 509, "symmetry": "B (⊥ b)", "relative_intensity": 6, "raman_active": true, "kinetic_energy": "O 45%, Li 40%"}, {"frequency_cm-1": 521, "symmetry": "A (∥ b)", "relative_intensity": 0, "raman_active": true, "kinetic_energy": "Li 47%, O 46%"}, {"frequency_cm-1": 564, "symmetry": "A (∥ b)", "relative_intensity": 28, "raman_active": true, "kinetic_energy": "H 72%, Li 18%", "motion": "turns H₂O groups"}, {"frequency_cm-1": 621, "symmetry": "B (⊥ b)", "relative_intensity": 9, "raman_active": true, "kinetic_energy": "H 72%", "motion": "turns H₂O groups"}, {"frequency_cm-1": 666, "symmetry": "B (⊥ b)", "relative_intensity": 23, "raman_active": true, "kinetic_energy": "H 83%", "motion": "turns H₂O groups"}, {"frequency_cm-1": 749, "symmetry": "A (∥ b)", "relative_intensity": 0, "raman_active": true, "kinetic_energy": "H 90%", "motion": "turns H₂O groups"}, {"frequency_cm-1": 774, "symmetry": "B (⊥ b)", "relative_intensity": 6, "raman_active": true, "kinetic_energy": "H 94%", "motion": "turns H₂O groups"}, {"frequency_cm-1": 850, "symmetry": "A (∥ b)", "relative_intensity": 26, "raman_active": true, "kinetic_energy": "O 91%", "motion": "stretches Se–O"}, {"frequency_cm-1": 857, "symmetry": "B (⊥ b)", "relative_intensity": 0, "raman_active": true, "kinetic_energy": "O 88%", "motion": "stretches Se–O"}, {"frequency_cm-1": 866, "symmetry": "B (⊥ b)", "relative_intensity": 61, "raman_active": true, "kinetic_energy": "O 79%, Se 20%", "motion": "stretches Se–O antisymmetrically"}, {"frequency_cm-1": 868, "symmetry": "A (∥ b)", "relative_intensity": 32, "raman_active": true, "kinetic_energy": "O 87%", "motion": "stretches Se–O"}, {"frequency_cm-1": 875, "symmetry": "B (⊥ b)", "relative_intensity": 20, "raman_active": true, "kinetic_energy": "O 83%", "motion": "stretches Se–O"}, {"frequency_cm-1": 890, "symmetry": "A (∥ b)", "relative_intensity": 3, "raman_active": true, "kinetic_energy": "O 80%, Se 20%", "motion": "stretches Se–O antisymmetrically"}, {"frequency_cm-1": 898, "symmetry": "B (⊥ b)", "relative_intensity": 42, "raman_active": true, "kinetic_energy": "O 80%, Se 18%", "motion": "stretches Se–O antisymmetrically"}, {"frequency_cm-1": 917, "symmetry": "A (∥ b)", "relative_intensity": 0, "raman_active": true, "kinetic_energy": "O 76%, Se 21%", "motion": "stretches Se–O antisymmetrically"}, {"frequency_cm-1": 1594, "symmetry": "B (⊥ b)", "relative_intensity": 15, "raman_active": true, "kinetic_energy": "H 93%", "motion": "bends H₂O groups"}, {"frequency_cm-1": 1608, "symmetry": "A (∥ b)", "relative_intensity": 2, "raman_active": true, "kinetic_energy": "H 94%", "motion": "bends H₂O groups"}, {"frequency_cm-1": 3537, "symmetry": "A (∥ b)", "relative_intensity": 0, "raman_active": true, "kinetic_energy": "H 96%", "motion": "stretches O–H symmetrically"}, {"frequency_cm-1": 3557, "symmetry": "B (⊥ b)", "relative_intensity": 79, "raman_active": true, "kinetic_energy": "H 95%", "motion": "stretches O–H"}, {"frequency_cm-1": 3643, "symmetry": "A (∥ b)", "relative_intensity": 100, "raman_active": true, "kinetic_energy": "H 92%", "motion": "stretches O–H antisymmetrically"}, {"frequency_cm-1": 3670, "symmetry": "B (⊥ b)", "relative_intensity": 30, "raman_active": true, "kinetic_energy": "H 93%", "motion": "stretches O–H"}]}, "ground_state": {"method": "r²SCAN", "program": "dft", "energy_above_hull_meV_per_atom": 2, "magnetic_order": "none"}, "notes_on_the_results": {"notes": ["The Born charges, as means over directions and each element's atoms, are 1.07 for Li, 0.52 for H, 3.20 for Se and −1.28 for O. A line's dipole needn't follow from the mean Born charges, since their principal values run from 0.31 to 0.97 for H and from −2.02 to −0.81 for O."]}, "run_times": {"this_property": ["r²SCAN DFPT Γ-point phonons, permittivity and Born charges with their ground state (20 atoms, 48 k-points, further k-points of its own for the field's response): 46 s on 16 vCPUs (AMD EPYC)."]}}